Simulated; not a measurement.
{"step": "cyclo[CH(SiCl2)CHCHCHCH]* → (Cp)* + SiCl2*", "abbreviations": {"Cp": "cyclopentadienyl, C5H5"}, "face": "CoSi₂(111)", "about": "Part of a network of reactions for the thermal atomic layer deposition of CoSi2 on itself. The slab was cut from the crystal at rev-vdW-DF2's lattice (a = 5.349 Å), and is 10.7 Å thick, with its lowest 50% of atoms held and Si outermost. In rev-vdW-DF2 it had the lowest surface energy of 18 endings of 9 low-index faces that aren't polar, each in its smallest cell, at chemical potentials midway between those of the film's equilibria with its two neighbouring solids. In rev-vdW-DF2's tests of this slab with Cl, CO and an adatom, a finer k-mesh than the energies' moved an energy of adsorption by up to 0.02 eV (1.6%), a wider cell (where the site was the same) by 0.01 eV (1.2%), and more held layers by 0.09 eV (7.5%), where the percentages are of those energies' mean size.", "method": "Plane-wave PAW DFT in our DFT code. rev-vdW-DF2 made the structures and vibrations, from starts that learned potentials proposed, and r²SCAN+rVV10, optB88-vdW and RPBE are single points on those structures. optB88-vdW is close kin to rev-vdW-DF2, so their agreement shows little, and RPBE has no dispersion, so it binds large fragments too weakly. A star marks what is adsorbed. Each fragment is alone in its cell on a clean face, where a film that grows is crowded and rough. Energies are electronic, with no zero-point energy unless they say so. The slab is Co36Si72, with its lowest 54 atoms held, in a cell of 1.12 nm² by 27.5 Å, with a dipole correction. Its k-mesh is 2×2 shifted for structures and 3×3 shifted for energies, which are extrapolated from a Gaussian smearing of 0.2 eV. Each energy had a search for lower electronic states. rev-vdW-DF2's also tested for a magnet, and the other methods have spin only where it found one. Wavenumbers are with the slab held still, so by the reduced mass the stretch of a bond to one of its atoms is too low, by up to about half where that atom is much the lighter. Reactants and products are each at their lowest found, and apart, from runs that aren't among those timed here. Atoms count as bonded within 1.22 times the sum of their covalent radii plus 0.1 Å, and hollows of different stacking aren't told apart.", "search": "The learned potential PET-MAD began 18 scans and 40 guesses with the bonds half made, and refined the lowest, which it also tried at 24 other places. Another learned potential climbed from 32 copies of the lowest tops. DFT tried 3 of the lowest paths, and a lower one may exist. Moves between sites and conformers are taken to be faster than the step. One calculator jumped between all these structures, which is the likely cause of any warning on its trajectory's energy.", "known_errors": ["Against 15 barriers of small molecules on Ru, Rh, Ir and NiAl, derived from measurements (three are those of functionals that match molecular beams, one of them RPBE), the mean absolute error was 0.41 eV (46% of the mean size) in rev-vdW-DF2, 0.50 (55%) in r²SCAN+rVV10, 0.35 (39%) in optB88-vdW and 0.16 (18%) in RPBE. On average rev-vdW-DF2 put the 7 from the gas 0.56 eV (77%) too low, the 5 splittings on the surface 0.29 eV (31%) too low and the 3 recombinations 0.28 eV (22%) too high. In rev-vdW-DF2, 29 differences between them of over 0.2 eV (0.87 on average) were 58% off, and 86% had the right sign. So rev-vdW-DF2 missed our pass mark (0.2 eV and 25%, with differences under 50% off and 85% right in sign). RPBE met it. Trends between faces are barely tested. No measured case had a halogen, a precursor or a large ligand, or was on Mo or a silicide.", "A random 162 steps were searched again on PET-MAD alone, about three times as hard and from another seed. In rev-vdW-DF2 its top was over 0.1 eV lower (about 14% of a typical barrier) in 24, and that much higher in 11. Only 10 of the lower ones were converged saddles that lead to the products, and those were at most 0.5 eV lower.", "As a test of the program alone, VASP made r²SCAN+rVV10 single points on the same structures for 1099 steps of smaller fragments without spin. Its barriers differed from our DFT code's by a mean 0.004 eV (0.6% of their mean size), and by at most 0.03."], "outcome": "The top is a saddle that was converged on DFT's forces, with a negative curvature along its mode. DFT relaxations from its two sides gave the structures before and after it. Those could stop at 0.05 eV/Å, so either may be a shelf and no true minimum.", "top_above_the_reactants_eV": {"rev-vdW-DF2": 0.43, "r²SCAN+rVV10": 0.42, "optB88-vdW": 0.51, "RPBE": 0.38, "range": "0.13 eV, 30% of their mean size (0.09 eV without RPBE)"}, "reaction_energy_eV": {"rev-vdW-DF2": 0.05, "r²SCAN+rVV10": -0.01, "optB88-vdW": 0.12, "RPBE": -0.17, "range": "0.29 eV, of values near zero (0.13 eV without RPBE)", "signs": "differ, but only by RPBE's"}, "rates": {"about": "By transition-state theory, at kT/h over the highest in free energy of the top and the two sides, with no tunnelling, diffusion or count of equivalent paths. Where two fragments meet, a constant is per site, and is to be multiplied by both coverages. The adsorbate's atoms vibrate harmonically on a rigid slab, with imaginary modes and those under 50 cm⁻¹ raised to that, which understates the entropy of what is loosely bound.", "°C": [200, 300, 400], "forward": {"rev-vdW-DF2_zero_point_change_to_the_top_eV": -0.05, "rev-vdW-DF2_prefactor_over_the_top_at_300_°C_per_s": "2.9e+13", "log10_rate_constant_per_s": {"rev-vdW-DF2": [9.4, 10.2, 10.8], "r²SCAN+rVV10": [9.5, 10.3, 10.8], "optB88-vdW": [8.5, 9.4, 10.1], "RPBE": [9.9, 10.6, 11.1], "range": [1.4, 1.2, 1.0], "range_without_RPBE": [1.0, 0.9, 0.7]}}, "backward": {"rev-vdW-DF2_zero_point_change_to_the_top_eV": -0.02, "rev-vdW-DF2_prefactor_over_the_top_at_300_°C_per_s": "1.3e+12", "log10_rate_constant_per_s": {"rev-vdW-DF2": [8.4, 9.0, 9.5], "r²SCAN+rVV10": [7.8, 8.6, 9.1], "optB88-vdW": [8.1, 8.8, 9.3], "RPBE": [6.5, 7.5, 8.2], "range": [1.9, 1.5, 1.3], "range_without_RPBE": [0.6, 0.4, 0.4]}}}, "in_rev-vdW-DF2": {"apart": {"cyclo[CH(SiCl2)CHCHCHCH]*": "Si to 1 Si; C to 1 Si (×2); C to 1 Co (×2)", "(Cp)*": "C to 1 Si; C to 1 Co and 1 Si (×2)", "SiCl2*": "Si to 1 Co and 1 Si"}, "along_the_path": {"before": {"eV_against_the_top_on_the_structures_mesh": -0.37, "parting_Si2–C4_Å": 1.95, "bonded": "Si to 1 Co and 1 Si; C to 1 Co and 1 Si (×2)"}, "top": {"eV_against_the_top_on_the_structures_mesh": 0.0, "parting_Si2–C4_Å": 2.48, "bonded": "Si to 1 Co and 2 Si; C to 1 Si; C to 1 Co and 1 Si (×2)"}, "after": {"eV_against_the_top_on_the_structures_mesh": -0.2, "parting_Si2–C4_Å": 3.24, "bonded": "Si to 1 Co and 1 Si; C to 1 Si; C to 1 Co and 1 Si"}}, "at_the_top": {"bonds_to_the_slab_Å": {"Si2–Co(s)": [2.17], "Si2–Si(s)": [2.67, 2.84], "C8–Si(s)": [1.99], "C10–Co(s)": [2.09], "C10–Si(s)": [2.4], "C12–Co(s)": [2.27], "C12–Si(s)": [2.39]}, "own_bonds_Å": {"Cl1–Si2": 2.1, "Si2–Cl3": 2.11, "C4–C6": 1.39, "C6–C8": 1.45, "C8–C10": 1.5, "C4–C12": 1.48, "C10–C12": 1.46}, "bader_charge_e": -0.63, "bader_charges_e": {"Cl1": -0.73, "Si2": 1.54, "Cl3": -0.74, "C4": -0.17, "C6": -0.01, "C8": -0.48, "C10": -0.17, "C12": -0.21}, "work_function_eV": {"clean": 5.15, "with_it": 4.57}, "d_band_centre_of_the_bonded_atoms_when_clean_eV": -1.26, "largest_move_of_a_slab_atom_Å": 0.34, "wavenumbers_cm-1": "188i 49 73 82 116 126 137 148 182 207 248 266 342 464 503 559 594 695 747 791 806 845 879 906 925 968 1004 1039 1052 1216 1231 1271 1322 1437 3013 3040 3048 3059 3118", "structure_Å": "Cl1 0.00 0.00 2.98; Si2 -0.94 -1.35 1.68; Cl3 -0.90 -3.11 2.85; C4 -3.21 -0.82 2.52; H5 -2.57 -1.30 3.27; C6 -3.53 0.52 2.58; H7 -2.91 1.30 3.02; C8 -4.84 0.77 2.00; H9 -5.50 1.50 2.47; C10 -5.36 -0.58 1.60; H11 -6.41 -0.81 1.83; C12 -4.29 -1.56 1.82; H13 -4.54 -2.58 2.11; Co(s) -1.10 -1.18 -0.47; Si(s) 0.91 -2.29 0.01; Si(s) -2.98 -2.35 -0.01; Si(s) -4.83 1.16 0.04; Co(s) -4.87 -1.16 -0.34"}}, "run_times": ["a search for a fragment's poses with the learned potential PET-MAD (121 atoms): 831 s on 16 vCPUs (AMD EPYC).", "a search for a step's saddles with the learned potential PET-MAD (121 atoms): 1,030 s on 16 vCPUs (AMD EPYC).", "rev-vdW-DF2 search for a saddle and its ends in our DFT code, with the learned potential PET-MAD choosing the steps, 2 runs (121 atoms): 412 to 821 s each on 16 vCPUs (AMD EPYC).", "rev-vdW-DF2 relaxation of a slab in our DFT code (108 atoms): 32 s on 16 vCPUs (AMD EPYC).", "rev-vdW-DF2 single point on a slab in our DFT code, with a search for lower electronic states, 3 runs (108 to 121 atoms): 19 to 468 s each on 16 vCPUs (AMD EPYC).", "r²SCAN+rVV10 single point on a slab in our DFT code, with a search for lower electronic states, 2 runs (108 to 121 atoms): 115 to 265 s each on 16 vCPUs (AMD EPYC).", "optB88-vdW single point on a slab in our DFT code, with a search for lower electronic states, 2 runs (108 to 121 atoms): 45 to 97 s each on 16 vCPUs (AMD EPYC).", "RPBE single point on a slab in our DFT code, with a search for lower electronic states, 2 runs (108 to 121 atoms): 34 to 69 s each on 16 vCPUs (AMD EPYC).", "searches for saddles and their ends with a learned potential, and not DFT (121 atoms): 21 s on one shared H100.", "rev-vdW-DF2 force constants of an adsorbate by finite differences in our DFT code, 3 runs (121 atoms): 441 to 722 s each on 16 vCPUs (AMD EPYC)."]}